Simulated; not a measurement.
{"material": "Cu(111) on TaN-ended TaN(11−21) (ε-TaN structure)", "family": "metal films on conducting carbides and nitrides", "design": {"metal": "Cu(111)", "substrate": "epsilon-TaN(11-21):TaN"}, "interface": "Cu(111) on TaN-ended TaN(11−21) (ε-TaN structure)", "metal_structure": "fcc", "model": "A clean film on a clean face, at 0 K. It is strained to a common cell with at least six of its atoms to a layer, and never to a smaller one or a multiple of that, even where the two lattices match, so it usually meets the face at many different sites. The work of adhesion is the work to part them, or twice the metal's surface energy if that is less. The contact angle follows from it by the Young–Dupré equation.", "method": "r²SCAN+rVV10 with PAW at 450 eV, in the DFT code. The learned potential PET-MAD searched for the face's reconstruction and the film's placing, and DFT relaxed the lowest that it found, with the ceramic's lower half held and the film's outer layers rigid. There is no dipole correction. Each material's crystal and surface energy, and an insulator's band edges, were calculated once beforehand, and aren't among this design's timed runs.", "check_against_measurements": {"summary": "The work of adhesion was compared with published wetting, mostly read at second hand (Samsonov 1980, Xiao 1996, Nicholas 1998, Frage 2002, and others). Nearly all is of liquid drops, whose works were divided by 0.78, the median ratio of the liquids' measured tensions to the calculated surface energies. Only six pairs on these crystals were scored, too few for a verdict. Changes between Ag, Cu, Co and Ni on TiN were 0.89 J/m² off, against 1.68 for predicting none. The one change of substrate was 2.7 J/m² off, against a single doubtful angle for Co on ZrN, so the least change is supported only for a change of metal. On TiN and TiC, Ag, Cu, Co and Sn came out 0.5 to 1.2 J/m² too high. Pairs that reacted in the laboratory or were disputed were left out, though some are allowed here, such as Co on TiC. The angle was not scored, and the height is unchecked. Those six are all on the rock salt structure. Two that were found later, Cu on Mo₂C and Ag on Ti₂SnC, were missed by 0.1 and 0.2 J/m². The second was calculated to wet fully, so its value is just twice silver's surface energy. The other structures are unchecked, as are films of Sb, Bi and compounds.", "properties": {"work of adhesion": {"bar": "missed, with an error in a change of 1.30 J/m² where at most 0.45 was allowed, on 4 independent changes where 8 were needed", "least_change_taken_as_resolved": "1.5 J/m²"}}}, "known_limit": "The work to part is the strained film's, while the metal's surface energy is the unstrained one. The contact angle, the cap on the work of adhesion and any interface energy therefore mix the two, and may be biased where the strain changes the film's area by over 5%, as it does in this cell. The size of that bias wasn't calculated.", "warnings": ["This face's ending names its highest atoms, or an ionic crystal's highest cation, which needn't make up its whole outer plane."], "caution": "Some of these results are doubtful; see the notes after them.", "work_of_adhesion_J_per_m2": 2.62, "work_to_part_J_per_m2": 2.62, "work_to_part_before_sides_relax_J_per_m2": 3.3, "work_to_part_by_PET_MAD_J_per_m2": 2.18, "given_back_as_sides_relax_J_per_m2": {"film": 0.5, "ceramic": 0.18}, "contact_angle_degrees": 66, "metal_surface_energy_J_per_m2": 1.85, "ceramic_surface_energy_mean_of_both_faces_J_per_m2": 3.29, "first_layer_above_highest_ceramic_atom_angstrom": 1.99, "first_layer_to_nearest_ceramic_atom": {"Cu–Ta": {"least_angstrom": 2.5, "mean_angstrom": 2.71, "film_atoms": 12, "film_atoms_near_the_least": 10, "near_means_within_angstrom": 0.35}, "Cu–N": {"least_angstrom": 2.02, "mean_angstrom": 2.73, "film_atoms": 12, "film_atoms_near_the_least": 5, "near_means_within_angstrom": 0.35}}, "in_the_top_angstrom_of_a_cell_of_the_bare_face": "3 N and 3 Ta", "area_angstrom2": 70.0, "film_principal_strains": [0.0311, 0.0304], "angle_as_laid_between_film_shortest_in_plane_bond_and_face_shortest_repeat_degrees": 10.9, "k_mesh": [3, 3, 1], "crystals": ["TaN is indexed in P-62m, with a = 5.189 Å, c = 2.904 Å, as DFT relaxed it. It started from the Crystallography Open Database's entry 2106407, which PET-MAD relaxed first."], "structure_relaxed_by_PET_MAD": {"cell_angstrom": [[5.101, 5.886, 0.0], [-6.792, 5.886, 0.0], [0.0, 0.0, 28.2]], "elements": ["Ta", "Ta", "N", "N", "N", "N", "N", "N", "Ta", "Ta", "Ta", "Ta", "Ta", "Ta", "N", "N", "N", "N", "N", "N", "Ta", "Ta", "Ta", "Ta", "Ta", "Ta", "N", "N", "N", "N", "N", "N", "Ta", "Ta", "Ta", "Ta", "Ta", "Ta", "N", "N", "N", "N", "N", "N", "Ta", "Ta", "Ta", "Ta", "Ta", "Ta", "N", "N", "N", "N", "N", "N", "Ta", "Ta", "Ta", "Ta", "Cu", "Cu", "Cu", "Cu", "Cu", "Cu", "Cu", "Cu", "Cu", "Cu", "Cu", "Cu", "Cu", "Cu", "Cu", "Cu", "Cu", "Cu", "Cu", "Cu", "Cu", "Cu", "Cu", "Cu", "Cu", "Cu", "Cu", "Cu", "Cu", "Cu", "Cu", "Cu", "Cu", "Cu", "Cu", "Cu", "Cu", "Cu", "Cu", "Cu", "Cu", "Cu", "Cu", "Cu", "Cu", "Cu", "Cu", "Cu"], "positions_angstrom": [[-2.614, 10.348, 6.257], [-1.768, 4.462, 6.257], [1.261, 1.68, 6.33], [0.416, 7.566, 6.33], [-1.729, 2.735, 5.5], [-2.574, 8.621, 5.5], [-3.124, 5.948, 6.574], [2.823, 5.948, 6.574], [-1.584, 7.543, 6.729], [-0.738, 1.657, 6.729], [0.792, 5.702, 6.825], [-5.154, 5.702, 6.825], [2.24, 2.652, 7.735], [1.394, 8.538, 7.735], [-1.734, 11.696, 8.11], [-0.888, 5.81, 8.11], [-2.775, 7.854, 8.535], [-1.929, 1.968, 8.535], [1.384, 4.321, 8.486], [-4.562, 4.321, 8.486], [-1.524, 9.669, 8.735], [-0.678, 3.783, 8.735], [3.004, 5.746, 8.731], [-2.943, 5.746, 8.731], [0.846, 0.976, 9.685], [0.0, 6.862, 9.685], [3.652, 4.221, 10.136], [-2.281, 4.235, 10.16], [-4.182, 6.242, 10.447], [1.758, 6.243, 10.452], [-0.011, 2.62, 10.454], [-0.854, 8.501, 10.46], [1.578, 4.085, 10.666], [-4.365, 4.081, 10.668], [-2.969, 8.024, 10.671], [-2.128, 2.139, 10.674], [-2.264, 11.11, 11.659], [-1.418, 5.226, 11.708], [-4.519, 8.507, 12.127], [1.424, 8.502, 12.153], [0.384, 4.554, 12.38], [-0.47, 10.458, 12.349], [-2.336, 6.91, 12.386], [3.629, 6.902, 12.354], [0.159, 2.429, 12.597], [-0.688, 8.298, 12.611], [-4.407, 6.387, 12.597], [1.523, 6.38, 12.611], [-3.635, 9.526, 13.689], [-2.793, 3.639, 13.712], [0.79, 0.913, 13.948], [-0.128, 6.711, 13.965], [-1.832, 8.818, 14.358], [-1.017, 2.888, 14.355], [2.197, 5.318, 14.361], [-3.785, 5.291, 14.352], [0.106, 4.694, 14.504], [-0.761, 10.612, 14.432], [-2.159, 6.654, 14.503], [3.815, 6.637, 14.434], [-1.901, 11.519, 16.664], [-2.76, 14.138, 16.505], [1.485, 8.575, 16.443], [0.792, 11.041, 16.502], [-0.016, 13.707, 15.444], [-0.955, 15.845, 16.85], [3.286, 10.671, 16.593], [2.193, 13.09, 16.842], [-3.644, 9.548, 16.622], [-4.518, 11.969, 16.536], [-0.2, 6.65, 16.565], [-1.134, 9.002, 16.517], [-2.189, 10.059, 18.63], [-3.062, 12.565, 18.564], [1.204, 7.162, 18.579], [0.339, 9.591, 18.516], [-0.445, 12.044, 18.569], [-1.397, 14.407, 18.665], [2.883, 9.121, 18.576], [2.046, 11.515, 18.668], [1.106, 14.065, 18.69], [-4.693, 10.626, 18.694], [4.619, 11.068, 18.66], [-1.326, 7.634, 18.648], [-2.486, 8.617, 20.644], [-3.334, 11.07, 20.644], [0.91, 5.674, 20.644], [0.062, 8.126, 20.644], [-0.786, 10.579, 20.644], [-1.634, 13.032, 20.644], [2.61, 7.636, 20.644], [1.762, 10.088, 20.644], [0.914, 12.541, 20.644], [0.066, 14.994, 20.644], [4.31, 9.598, 20.644], [3.462, 12.05, 20.644], [-1.918, 11.56, 22.7], [-2.766, 14.012, 22.7], [1.478, 8.617, 22.7], [0.63, 11.07, 22.7], [-0.218, 13.522, 22.7], [-1.066, 15.974, 22.7], [3.178, 10.579, 22.7], [2.33, 13.032, 22.7], [-3.618, 9.598, 22.7], [-4.466, 12.05, 22.7], [-0.222, 6.655, 22.7], [-1.07, 9.108, 22.7]]}, "structure_relaxed_by_DFT": {"cell_angstrom": [[5.101, 5.886, 0.0], [-6.792, 5.886, 0.0], [0.0, 0.0, 28.2]], "elements": ["Ta", "Ta", "N", "N", "N", "N", "N", "N", "Ta", "Ta", "Ta", "Ta", "Ta", "Ta", "N", "N", "N", "N", "N", "N", "Ta", "Ta", "Ta", "Ta", "Ta", "Ta", "N", "N", "N", "N", "N", "N", "Ta", "Ta", "Ta", "Ta", "Ta", "Ta", "N", "N", "N", "N", "N", "N", "Ta", "Ta", "Ta", "Ta", "Ta", "Ta", "N", "N", "N", "N", "N", "N", "Ta", "Ta", "Ta", "Ta", "Cu", "Cu", "Cu", "Cu", "Cu", "Cu", "Cu", "Cu", "Cu", "Cu", "Cu", "Cu", "Cu", "Cu", "Cu", "Cu", "Cu", "Cu", "Cu", "Cu", "Cu", "Cu", "Cu", "Cu", "Cu", "Cu", "Cu", "Cu", "Cu", "Cu", "Cu", "Cu", "Cu", "Cu", "Cu", "Cu", "Cu", "Cu", "Cu", "Cu", "Cu", "Cu", "Cu", "Cu", "Cu", "Cu", "Cu", "Cu"], "positions_angstrom": [[-2.614, 10.348, 6.257], [-1.768, 4.462, 6.257], [1.261, 1.68, 6.33], [0.416, 7.566, 6.33], [-1.729, 2.735, 5.5], [-2.574, 8.621, 5.5], [-3.124, 5.948, 6.574], [2.823, 5.948, 6.574], [-1.584, 7.543, 6.729], [-0.738, 1.657, 6.729], [0.792, 5.702, 6.825], [-5.154, 5.702, 6.825], [2.24, 2.652, 7.735], [1.394, 8.538, 7.735], [-1.734, 11.696, 8.11], [-0.888, 5.81, 8.11], [-2.775, 7.854, 8.535], [-1.929, 1.968, 8.535], [1.384, 4.321, 8.486], [-4.562, 4.321, 8.486], [-1.524, 9.669, 8.735], [-0.678, 3.783, 8.735], [3.004, 5.746, 8.731], [-2.943, 5.746, 8.731], [0.846, 0.976, 9.685], [0.0, 6.862, 9.685], [3.648, 4.215, 10.11], [-2.295, 4.22, 10.122], [-4.175, 6.234, 10.448], [1.767, 6.234, 10.453], [-0.019, 2.626, 10.463], [-0.864, 8.507, 10.468], [1.576, 4.084, 10.661], [-4.369, 4.078, 10.661], [-2.975, 8.018, 10.666], [-2.135, 2.133, 10.666], [-2.252, 11.119, 11.627], [-1.41, 5.229, 11.658], [-4.529, 8.49, 12.114], [1.412, 8.484, 12.13], [0.385, 4.568, 12.361], [-0.466, 10.466, 12.339], [-2.319, 6.912, 12.362], [3.64, 6.91, 12.34], [0.154, 2.438, 12.59], [-0.695, 8.31, 12.607], [-4.395, 6.38, 12.588], [1.538, 6.377, 12.604], [-3.631, 9.529, 13.669], [-2.787, 3.64, 13.676], [0.804, 0.927, 13.923], [-0.1, 6.744, 13.935], [-1.808, 8.845, 14.312], [-0.995, 2.924, 14.306], [2.222, 5.351, 14.308], [-3.754, 5.315, 14.299], [0.122, 4.733, 14.491], [-0.734, 10.632, 14.44], [-2.126, 6.677, 14.491], [3.837, 6.667, 14.437], [-1.93, 11.488, 16.634], [-2.76, 14.11, 16.507], [1.494, 8.59, 16.402], [0.774, 11.037, 16.511], [0.027, 13.769, 15.367], [-0.951, 15.826, 16.818], [3.282, 10.666, 16.542], [2.182, 13.086, 16.814], [-3.643, 9.537, 16.582], [-4.53, 11.98, 16.501], [-0.211, 6.632, 16.555], [-1.1, 8.988, 16.496], [-2.196, 10.036, 18.589], [-3.067, 12.558, 18.533], [1.199, 7.154, 18.541], [0.339, 9.582, 18.497], [-0.456, 12.044, 18.525], [-1.398, 14.408, 18.632], [2.875, 9.124, 18.533], [2.054, 11.516, 18.628], [1.103, 14.056, 18.65], [-4.691, 10.617, 18.644], [4.62, 11.05, 18.617], [-1.334, 7.622, 18.603], [-2.488, 8.607, 20.592], [-3.336, 11.059, 20.592], [0.908, 5.664, 20.592], [0.06, 8.116, 20.592], [-0.788, 10.569, 20.592], [-1.636, 13.021, 20.592], [2.608, 7.626, 20.592], [1.76, 10.078, 20.592], [0.913, 12.531, 20.592], [0.065, 14.983, 20.592], [4.309, 9.588, 20.592], [3.461, 12.04, 20.592], [-1.92, 11.55, 22.648], [-2.768, 14.002, 22.648], [1.476, 8.607, 22.648], [0.628, 11.059, 22.648], [-0.219, 13.512, 22.648], [-1.067, 15.964, 22.648], [3.177, 10.569, 22.648], [2.329, 13.021, 22.648], [-3.62, 9.588, 22.648], [-4.468, 12.04, 22.648], [-0.224, 6.645, 22.648], [-1.072, 9.097, 22.648]]}, "notes_on_the_results": {"warnings": ["The first layer has been pulled out of shape. For 1 of its 12 Cu, the nearest atom of the film's other layers is 3.47 Å away, against 2.54 Å as it was laid. Parting the film just behind that layer wasn't calculated."]}, "run_times": ["search of a film's placings with PET-MAD (108 atoms): 106 s on 16 vCPUs (AMD EPYC).", "r²SCAN+rVV10 relaxation of a slab, 5 runs (48 to 108 atoms): 30 to 517 s each on 16 vCPUs (AMD EPYC)."]}